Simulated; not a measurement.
{"formula": "Ca3Ni2Zn4", "space_group": "C2/m", "property": "Bader charges", "method": {"name": "r²SCAN, with Bader's analysis of the density", "program": "our DFT code", "known_error": "In our tests on over 100 crystals, our DFT code's and VASP's mean charges of an element differed by 0.01 e in the median, and by about 0.3 e at most, in perchlorates, where our DFT code's match a calculation with all the electrons."}, "notes": ["Sites are numbered by element in the order of the structure's list, and are given only where an element's atoms differ by 0.05 e or more.", "A Bader charge is not an oxidation state: in a salt it's usually smaller, and in an alloy it also counts how the atoms share the space.", "Our own script averages the atoms' charges, and gives any maximum of the density on a bond between two like atoms of a non-metal or metalloid to those atoms.", "Electrons between the atoms, as in an electride, count as an atom's unless the density has a maximum there."], "values": {"mean_charges_e": {"Ca": 1.34, "Ni": -0.75, "Zn": -0.63}, "charges_of_unlike_sites_e": {"Zn1": -0.46, "Zn2": -0.79}, "mean_basin_volumes_Å3": {"Ca": 14.5, "Ni": 19.8, "Zn": 23.7}}, "structure": {"cell": {"a": 10.085, "b": 4.433, "c": 8.183, "beta": 103.35}, "sites": [["Ca", "2a", 0, 0, 0], ["Ca", "4i", 0.3771, 0, 0.307], ["Ni", "4i", 0.3103, 0, 0.6345], ["Zn", "4i", 0.1037, 0, 0.4132], ["Zn", "4i", 0.2824, 0, 0.9159]], "relaxed_in": "r²SCAN", "starting_structure": "a calculated one from the Alexandria database"}, "ground_state": {"method": "r²SCAN", "program": "our DFT code", "energy_above_hull_meV_per_atom": 63, "magnetic_order": "none"}, "run_times": {"this_property": ["Our DFT code, r²SCAN single point with Bader charges (9 atoms, 480 k-points): 18 s on 16 vCPUs (AMD EPYC)."]}}